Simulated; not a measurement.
{"series": "on amorphous Ta₂O₅ with 4.7 OH per nm²: Ta(NMe₂)₅ loses one NMe₂ after another, the first as it arrives from the gas", "what_changes": "the number of ligands already lost", "about": "These values are gathered from the members' own records, and the series may have further members that aren't given here. A pair of members is compared in the methods that have both. The methods disagree on it if two put it in opposite orders, each by more than any stated margin, and it's otherwise too close to tell if one is within that margin. Signs are counted likewise. A percentage is null where the mean size is within the margin. Agreement between methods doesn't show that they're right.", "quantities": [{"quantity": "the reaction energy, in eV", "methods_and_checks": ["Plane-wave PAW DFT on slabs in the DFT code, with no zero-point terms. A learned potential proposed the structures, r²SCAN+rVV10 converged them, and any other method is a single point on those. This sort of step missed our check against measurements. Against 4 measured apparent activation energies, of silanes with silica's OH and of water with Al–CH₃, with zero-point terms added, r²SCAN+rVV10 was off by 0.27 eV on average (31% of their mean size), and too low in 2. On the same structures the error was 0.26 eV (30%) in HSE06-D3(BJ), 0.28 eV (33%) in rev-vdW-DF2, 0.48 eV (56%) in RPBE. Of 5 differences over 0.3 eV between those cases, r²SCAN+rVV10 had the right sign in 3, and was off by 0.45 eV (55%) on average. One reference was measured in supercritical CO₂, and one is our slope through two measured rates. No barrier of a metal precursor, or on a nitride, was checked. As a rough test of energies, one molecule's ligand exchanges in r²SCAN+rVV10 released this share of a whole cycle's measured heat, which includes the film's condensation: 72% for Al₂O₃. RPBE has no dispersion term, so can put a state that dispersion binds, as it does a large adsorbed molecule, far too high. The methods' agreement is therefore also counted without it."], "members": [{"member": "0", "note": "In RPBE another of its products lies lower. It lies at whichever site of one amorphous patch its own search chose, so a difference from another member can be that of their sites.", "r²SCAN+rVV10": -1.96, "HSE06-D3(BJ)": -2.16, "rev-vdW-DF2": -1.67, "RPBE": -0.03, "ωB97M-V": -2.06}, {"member": "1", "note": "It lies at whichever site of one amorphous patch its own search chose, so a difference from another member can be that of their sites.", "r²SCAN+rVV10": -0.07, "HSE06-D3(BJ)": -0.16, "rev-vdW-DF2": -0.24, "RPBE": -1.56, "ωB97M-V": -0.08}], "agreement": {"margin": 0.03, "all methods but RPBE": {"on_each_member's_sign": {"agree": 2, "disagree": 0}, "on_each_pair's_order": {"agree": 1, "disagree": 0}}, "all methods": {"on_each_member's_sign": {"agree": 1, "disagree": 0, "too_close_to_tell": 1}, "on_each_pair's_order": {"agree": 0, "disagree": 1}}, "HSE06-D3(BJ) against r²SCAN+rVV10": {"on_each_member's_sign": {"agree": 2, "disagree": 0}, "on_each_pair's_order": {"agree": 1, "disagree": 0}, "mean_difference": -0.145, "mean_absolute_difference_as_percent_of_the_mean_size": 14.3, "mean_absolute_difference_in_changes_between_members_as_percent_of_their_mean_size": 5.8}, "rev-vdW-DF2 against r²SCAN+rVV10": {"on_each_member's_sign": {"agree": 2, "disagree": 0}, "on_each_pair's_order": {"agree": 1, "disagree": 0}, "mean_difference": 0.06, "mean_absolute_difference_as_percent_of_the_mean_size": 22.7, "mean_absolute_difference_in_changes_between_members_as_percent_of_their_mean_size": 24.3}, "ωB97M-V against r²SCAN+rVV10": {"on_each_member's_sign": {"agree": 2, "disagree": 0}, "on_each_pair's_order": {"agree": 1, "disagree": 0}, "mean_difference": -0.055, "mean_absolute_difference_as_percent_of_the_mean_size": 5.4, "mean_absolute_difference_in_changes_between_members_as_percent_of_their_mean_size": 4.8}, "RPBE against r²SCAN+rVV10": {"on_each_member's_sign": {"agree": 1, "disagree": 0, "too_close_to_tell": 1}, "on_each_pair's_order": {"agree": 0, "disagree": 1}, "mean_difference": 0.22, "mean_absolute_difference_as_percent_of_the_mean_size": 168.5, "mean_absolute_difference_in_changes_between_members_as_percent_of_their_mean_size": 181.0}}}]}